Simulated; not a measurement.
{"formula": "Cm(BF4)3", "space_group": "P6_3/m", "property": "refractive index and optical absorption", "method": {"name": "r²SCAN by independent particles, moved to HSE06's gap, without excitons, local fields, phonons or spin–orbit coupling", "program": "dft", "known_error": "We have no test on magnets, and in our tests on 54 other crystals with direct gaps over 1.2 eV, it missed the refractive index measured below the gap by 3% on average."}, "notes": ["In a magnet one shift for all transitions is crude, and those within an ion's own shell, which colour many such crystals, are missing. If p, d or f levels of Cm form a band edge, spin–orbit coupling mixes them, which can brighten a weak or forbidden transition, though not one that parity forbids. r²SCAN misplaces the f levels of Cm, so the transitions from or to them are unreliable.", "Spin–orbit coupling, which is left out, narrows the band gap by an estimated 1.09 eV, and may move the onsets by as much.", "The onsets share the error of HSE06's gap. We have no test on such magnets, and in our tests on four magnetic dioxides of actinides HSE06 missed the measured gap by 0.3 eV on average.", "The remaining notes are on the crystal's structure and ground state.", "Nearly all the compounds of Cm from which the hull is built are copies of like elements' compounds, so a missing competing phase is likelier than usual.", "The gap of a halide in r²SCAN is typically 25 to 35% too narrow, by our tests.", "With spin–orbit coupling a gap in r²SCAN is usually too narrow, so it needn't be nearer the real one than the gap without.", "r²SCAN can choose the wrong magnetic order, or give one to a crystal that really has none."], "caution": "The crystal's structure or ground state is in some doubt; see the notes after the results.", "structure": {"cell": {"a": 9.004, "c": 5.773}, "sites": [["Cm", "2c", "1/3", "2/3", 0.25], ["B", "6h", 0.3835, 0.0925, 0.25], ["F", "6h", 0.0276, 0.4715, 0.25], ["F", "6h", 0.2133, 0.0154, 0.25], ["F", "12i", 0.2001, 0.742, 0.5522]], "relaxed_in": "r²SCAN", "starting_structure": "a guess, made by putting other elements into another crystal's structure, with its cell estimated from like compounds, by learned potentials and a fit to DFT's volumes"}, "values": {"refractive_index_at_long_wavelengths": 1.39, "electronic_permittivity": 1.92, "refractive_index_at_589_nm": 1.39, "birefringence_at_long_wavelengths": 0.001, "birefringence_at_589_nm": 0.002, "abbe_number": 130, "onset_of_direct_absorption_at_1_per_μm_eV": 8.67, "onset_above_band_gap_eV": 0.7, "onset_of_direct_absorption_at_10_per_μm_eV": 8.79, "direct_absorption_at_589_nm_per_μm": 0, "efficiency_of_an_ideal_solar_cell_0.5_μm_thick_by_direct_absorption_percent": 0.0}, "ground_state": {"method": "r²SCAN", "program": "dft", "energy_above_hull_meV_per_atom": 0, "magnetic_order": "ferromagnetic", "kind_of_order_is_decided_in_this_method": false}, "notes_on_the_results": {"notes": ["Every transition is moved up by 2.54 eV, which makes the least direct gap 8.62 eV, as in HSE06. The band gap in HSE06 is 7.97 eV, and without a phonon or the flip of a spin nothing is absorbed between the two.", "The transition across r²SCAN's least direct gap, at Γ, is forbidden or nearly so: its Kane energy 2|p|²/m is under 0.01 eV. The first transition at that point whose mean Kane energy is 1 eV or more lies 2.22 eV higher.", "The polarisations' onsets lie close together: their spread, from where one reaches 1 per μm to where all do, is 0.06 eV.", "Up to 16 eV, the mean ε₂, smoothed by 0.1 eV, has 5 peaks, of which the lowest in energy and the most prominent are 0.18 at 8.8 eV, 1.5 at 11.1 eV, 1.2 at 11.8 eV and 1.3 at 14.3 eV.", "The remaining notes are on the crystal's structure and ground state.", "The magnetic order is undecided, since the lowest states are too close to rank with confidence."]}, "run_times": {"this_property": ["HSE06 single point with band energies (32 atoms, 16 k-points, bands at 3 k-points, spin-polarised): 4.4 min on 16 vCPUs (Intel Xeon).", "r²SCAN single point with independent-particle optics, 2 runs (32 atoms, 112 k-points, spin-polarised): 65 s (1 k-point for the optics, 87 empty bands) and 16 min (120 empty bands, k·p interpolation between the k-points) on 16 vCPUs (Intel Xeon).", "Together these used 5.7 vCPU-hours."]}}